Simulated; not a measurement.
{"formula": "Na5Gd4Si4O16F", "space_group": "I-4", "property": "orbital make-up of the electronic states", "method": {"name": "r²SCAN, with Löwdin's projections of the states", "program": "our DFT code", "known_error": "In our tests on 61 crystals, our DFT code and VASP agreed within 0.05 eV on a centre and 1 point on a share nine times in ten, but another choice of orbitals often changes a share by 10 to 60% of itself, and typically moves a centre by 0.1 eV, or by 0.3 for an early metal's d and 0.7 for a metal's p."}, "notes": ["Our DFT code projects the states on free atoms' orbitals, made orthogonal by Löwdin's method, and our own script averages over energy, so counts and shares are approximate.", "A shell's centre is the mean energy of the middle 80% of its filled states, over all its element's atoms, and its marks are the means around their 10% and 90% points. Its count includes its share of the bonds, so a formally empty shell has one too.", "What a shell has below the lowest energy that is counted, as in the 2s bands of N, O and F, is left out, so its count can be short.", "r²SCAN puts Gd's filled 4f states about 3 eV too high, and its empty ones too low.", "Energies are from the valence-band top, and states are counted down to −12 eV. A shell may have gaps between its marks, so its centre is a mean and needn't be a level. Weight in a distant band can pull a mark far out, and the centre too.", "The shares of the highest filled and the lowest empty state are means over any states that are degenerate with them. Those within 0.3 eV can differ, since a flatter band nearby can outweigh that state.", "The rest of the states lies in shells that aren't named, such as most elements' outer s, or in no orbital, as between the atoms. Most metals' empty p shells aren't projected on, so their neighbours' counts and shares take in part of that weight.", "The d shell of Gd is wide enough to take in part of the neighbours' states, so its weight in the filled states can be too high.", "These states are calculated without spin–orbit coupling, which would split Gd 4f.", "The remaining notes are on the crystal's structure and ground state.", "The gap in r²SCAN is typically 20 to 30% too narrow, by our tests.", "r²SCAN can choose the wrong magnetic order, or give one to a crystal that really has none."], "caution": "The crystal's structure or ground state is in some doubt; see the notes after the results.", "structure": {"cell": {"a": 11.689, "c": 5.439}, "sites": [["Na", "2a", 0, 0, 0], ["Na", "8g", 0.0889, 0.3943, 0.4875], ["Gd", "8g", 0.1159, 0.8169, 0.4768], ["Si", "8g", 0.1031, 0.2474, 0.9893], ["O", "8g", 0.0345, 0.2101, 0.7413], ["O", "8g", 0.0482, 0.1851, 0.2287], ["O", "8g", 0.1079, 0.386, 0.0217], ["O", "8g", 0.2032, 0.7658, 0.062], ["F", "2b", 0, 0, 0.5]], "relaxed_in": "r²SCAN", "starting_structure": "a calculated one from the Materials Project"}, "values": {"filled_shells": {"Gd 5d": {"electrons_per_atom": 1.2, "centre_eV": -2.7, "lower_mark_eV": -4.7, "upper_mark_eV": -0.7}, "Gd 4f": {"electrons_per_atom": 7.1, "centre_eV": -1.96, "lower_mark_eV": -2.4, "upper_mark_eV": -1.4}, "Si 3p": {"electrons_per_atom": 0.9, "centre_eV": -3.56, "lower_mark_eV": -4.2, "upper_mark_eV": -2.2}, "O 2p": {"electrons_per_atom": 5.1, "centre_eV": -1.95, "lower_mark_eV": -4.4, "upper_mark_eV": -0.3}, "F 2p": {"electrons_per_atom": 5.6, "centre_eV": -3.26, "lower_mark_eV": -4.3, "upper_mark_eV": -1.6}}, "shares_within_0.3_eV_of_the_valence_band_top_percent": {"O 2p": 93, "Gd 4f": 3, "Gd 5d": 1, "the rest": 2}, "shares_within_0.3_eV_of_the_conduction_band_bottom_percent": {"Gd 4f": 98, "O 2p": 1, "Gd 5d": 1, "the rest": 1}, "shares_of_the_highest_filled_state_percent": {"O 2p": 93, "Gd 4f": 3, "Gd 5d": 2, "the rest": 1}, "shares_of_the_lowest_empty_state_percent": {"Gd 4f": 98, "the rest": 1}}, "ground_state": {"method": "r²SCAN", "program": "our DFT code", "energy_above_hull_meV_per_atom": 0, "magnetic_order": "antiferromagnetic", "kind_of_order_is_decided_in_this_method": false}, "notes_on_the_results": {"notes": ["The remaining notes are on the crystal's structure and ground state.", "The magnetic order is undecided, since the lowest states are too close to rank with confidence."]}, "run_times": {"this_property": ["Our DFT code, r²SCAN single point with density of states (30 atoms, 5×5×5 k-mesh, 11×11×11 k-mesh for the density of states, spin-polarised): 11 min on 16 vCPUs (AMD EPYC)."]}}